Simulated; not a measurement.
{"material": "amorphous SiO₂/largely crystalline HfO₂ with an oxide layer of 75% La and 25% Tl", "family": "dipole layers between amorphous silica and largely crystalline hafnia", "design": {"dopant": "Tl", "codopant": "La", "share": 75}, "added_cations_1e14_per_cm2": {"La": 5.44, "Tl": 1.81}, "method": "Learned potentials made this structure. NEP89 quenched the two films, and PET-MAD relaxed them, and then, with every mass set to 25 u, melted the middle of the stack at 5000 K, held it at 3200 K for 4.5 ps, cooled it to 1400 K in 9 ps and then to 100 K, and relaxed it. r²SCAN at 500 eV (PAW, Γ point, dipole correction) then relaxed it for up to 12 steps, towards 0.12 eV/Å. Atoms tagged 0 stayed where the potentials put them, and those tagged 2 moved as one body. The undoped stacks' and crystalline oxides' values were calculated beforehand in the DFT code, with the same PAW files. A threshold shift is the vacuum step of a blank, which is the same stack with a layer of HfO₂, less this stack's.", "check_against_measurements": "This method missed its check: for six elements, differences between mean shifts were 0.32 V off, where 0.25 was allowed and predicting no change gives 0.44. That supports a large change's direction, and not its size. The other quantities are unchecked. No measured shift was compared for Tl.", "limits": "There is no silicon channel, gate metal or fixed charge, and the layer was put at the interface by hand. The potentials have no explicit long-range electrostatics. PET-MAD's energies favour large dipoles more than r²SCAN's do, so it probably exaggerates differences between layers. The slab's free faces can set its gap. The melt's height is fixed by an assumed volume for each oxide, which the added thickness mostly repeats.", "note": "This is one small glass. Its step scatters from glass to glass by 0.6 to 1.2 V, depending on the layer, so only the mean of many is a prediction. A state's shares are as the DFT code divides it among the atoms, and another division would give other shares.", "zero_of_the_shifts": "The blank only adds HfO₂ to HfO₂, which should shift nothing, yet its vacuum step lies 0.26 ± 0.05 V from that of the stack with no layer, for an unknown cause. So the zero of these shifts is unsure by about that much, and those from the blank were mostly more negative than the measured ones.", "threshold_shift_of_all_cells_V": {"mean": -0.825, "standard_error": 0.069, "cells": 127, "mean_from_the_stack_with_no_layer": -0.556}, "r2SCAN": {"vacuum_step_hafnia_less_silica_eV": -0.822, "slab_gap_eV": 3.631, "highest_filled_state_shares": {"O": 0.95, "Si": 0.0, "Hf": 0.05, "La": 0.0, "Tl": 0.0}, "lowest_empty_state_shares": {"O": 0.32, "Si": 0.02, "Hf": 0.02, "La": 0.18, "Tl": 0.46}, "threshold_shift_V": -0.28, "largest_force_left_eV_per_angstrom": 0.091, "dopants": {"La": {"effective_coordination_number": 4.87, "oxygen_bond_angstrom": 2.393, "share_of_its_oxygens_on_Si": 0.38, "share_of_its_oxygens_on_Hf": 0.67}, "Tl": {"effective_coordination_number": 6.72, "oxygen_bond_angstrom": 2.941, "share_of_its_oxygens_on_Si": 0.71, "share_of_its_oxygens_on_Hf": 0.35}}, "Si_O_Si_bridges": 43, "oxygens_on_one_Si": 10, "O_O_bonds": 0}, "structure_from_the_learned_potentials": {"cell_angstrom": [10.5, 10.5, 29.0], "elements": "O Si O Si O O Si Si O Si O Si O O O O Si O O O O Si Si O O O Si O O O O O Si O O O O Si O O O O Si O O Si Si Si O O O Si O O Si O O O O O O Si Si O O O O O Si Si Si Si O O O O O Hf O Hf O Hf O O O O Hf O O O Hf O O O Hf Hf O O O O O Hf O O O Hf O O O O O Hf Hf Hf Hf Hf Hf O O Hf O O O O Hf Hf O Hf O O Hf O Hf O O O O Hf Hf Hf O O O O O O La O O La La O O La Tl O O Tl O La La O", "tags": "110001111000001110101000011001101010100010010100000011001001111111111100121211121111221212211211111221221222122112122122212212122222111122121211111111111111111111", "positions_angstrom": [[2.841, 10.13, 12.784], [7.368, 2.555, 10.904], [5.775, 4.204, 5.317], [0.482, 7.724, 5.96], [7.397, 4.171, 7.327], [3.09, 3.85, 9.725], [3.57, 0.33, 11.535], [6.691, 10.232, 11.35], [6.254, 3.462, 11.62], [7.151, 4.893, 5.88], [1.87, 5.605, 8.195], [2.647, 4.184, 8.206], [4.549, 8.046, 6.218], [10.038, 4.964, 7.192], [6.875, 2.508, 9.379], [5.882, 5.977, 10.933], [5.867, 7.003, 9.672], [0.224, 9.252, 5.416], [7.356, 7.683, 9.579], [6.677, 8.81, 7.331], [1.017, 9.912, 14.557], [1.114, 0.074, 5.868], [10.056, 5.0, 5.56], [2.691, 8.866, 8.121], [0.391, 0.531, 7.236], [0.925, 6.171, 12.325], [2.446, 3.206, 11.046], [0.072, 7.45, 7.536], [1.223, 1.496, 5.087], [10.438, 6.064, 9.793], [10.339, 1.216, 12.203], [8.544, 4.627, 5.056], [3.077, 8.6, 9.652], [0.797, 4.043, 5.08], [3.266, 1.89, 11.464], [3.434, 2.932, 5.371], [6.865, 10.112, 9.724], [5.918, 7.465, 6.849], [4.088, 4.281, 7.47], [10.306, 6.548, 5.078], [0.399, 4.092, 13.949], [8.363, 1.619, 7.422], [0.286, 5.98, 8.216], [0.925, 2.967, 10.609], [2.669, 10.062, 5.922], [6.236, 4.96, 12.18], [9.507, 0.617, 8.044], [7.537, 9.067, 8.676], [5.611, 6.534, 8.141], [2.092, 7.518, 5.908], [8.942, 9.605, 8.149], [4.738, 3.371, 6.274], [8.881, 3.109, 10.987], [9.85, 1.135, 9.539], [7.131, 2.637, 7.811], [1.788, 3.089, 7.334], [7.638, 5.274, 12.946], [5.706, 2.26, 7.044], [6.842, 6.506, 5.912], [2.367, 5.575, 14.622], [2.995, 10.092, 10.236], [10.124, 2.035, 10.858], [1.558, 5.021, 13.309], [4.583, 8.003, 9.971], [2.571, 4.169, 12.348], [5.128, 0.019, 11.697], [7.414, 1.144, 11.691], [2.054, 7.608, 10.43], [2.601, 10.36, 14.376], [0.6, 7.036, 10.951], [1.808, 2.898, 5.696], [3.081, 8.616, 6.556], [6.946, 5.975, 18.059], [1.94, 9.172, 23.94], [6.757, 3.175, 18.662], [5.44, 9.17, 23.936], [5.466, 5.484, 20.226], [0.22, 6.788, 19.737], [8.711, 0.248, 20.288], [3.691, 2.773, 23.502], [1.978, 0.575, 19.939], [3.807, 7.146, 19.886], [0.625, 10.43, 17.4], [8.698, 1.275, 15.51], [3.693, 4.242, 22.111], [7.192, 4.241, 22.12], [7.204, 6.759, 19.888], [1.949, 6.729, 23.885], [3.6, 9.404, 15.166], [0.19, 4.245, 22.124], [7.189, 2.768, 23.507], [1.461, 3.457, 16.989], [5.58, 8.065, 20.138], [8.939, 6.728, 23.892], [5.323, 4.603, 18.3], [1.834, 9.509, 18.812], [8.462, 4.178, 15.982], [10.013, 7.259, 15.028], [1.73, 7.862, 17.046], [1.944, 3.921, 23.932], [7.194, 1.516, 21.921], [9.244, 10.298, 18.376], [3.698, 6.77, 21.926], [0.182, 1.519, 21.926], [1.638, 5.311, 20.09], [5.443, 5.359, 22.408], [0.188, 9.491, 22.126], [7.193, 6.769, 21.93], [2.003, 7.926, 20.096], [3.688, 9.49, 22.12], [8.938, 3.92, 23.94], [7.843, 2.432, 16.821], [5.851, 9.458, 18.679], [3.691, 8.021, 23.513], [0.336, 8.778, 16.033], [0.19, 8.024, 23.52], [8.94, 5.36, 22.416], [3.816, 6.074, 18.26], [5.441, 1.476, 23.872], [7.19, 8.021, 23.516], [3.689, 1.515, 21.92], [8.972, 5.848, 20.321], [7.192, 9.488, 22.122], [5.441, 6.726, 23.886], [7.931, 7.426, 16.933], [0.188, 2.772, 23.51], [9.142, 1.909, 18.365], [5.441, 0.104, 22.403], [0.192, 6.771, 21.934], [8.938, 9.172, 23.944], [1.938, 0.108, 22.409], [5.437, 3.918, 23.933], [7.264, 1.588, 19.825], [10.04, 8.107, 11.41], [6.155, 2.866, 15.683], [7.121, 0.481, 17.983], [1.938, 1.48, 23.877], [8.938, 0.108, 22.41], [6.695, 4.799, 14.988], [1.943, 5.361, 22.41], [6.068, 8.474, 16.882], [8.936, 1.477, 23.883], [3.845, 8.927, 18.47], [10.414, 8.814, 19.248], [2.6, 1.44, 14.723], [8.923, 9.174, 16.622], [1.887, 2.88, 19.208], [3.909, 3.195, 18.11], [5.241, 5.012, 13.462], [0.037, 1.762, 14.321], [3.979, 7.412, 16.313], [5.672, 0.409, 20.15], [7.176, 9.052, 12.314], [0.183, 5.212, 16.194], [6.49, 10.421, 14.842], [5.121, 5.155, 16.259], [9.734, 6.584, 17.849], [3.938, 7.436, 12.766], [7.746, 8.457, 18.887], [3.496, 3.35, 15.743], [8.672, 7.418, 13.062], [7.28, 6.721, 15.192]]}, "structure_after_r2SCAN": {"cell_angstrom": [10.5, 10.5, 29.0], "elements": "O Si O Si O O Si Si O Si O Si O O O O Si O O O O Si Si O O O Si O O O O O Si O O O O Si O O O O Si O O Si Si Si O O O Si O O Si O O O O O O Si Si O O O O O Si Si Si Si O O O O O Hf O Hf O Hf O O O O Hf O O O Hf O O O Hf Hf O O O O O Hf O O O Hf O O O O O Hf Hf Hf Hf Hf Hf O O Hf O O O O Hf Hf O Hf O O Hf O Hf O O O O Hf Hf Hf O O O O O O La O O La La O O La Tl O O Tl O La La O", "tags": "110001111000001110101000011001101010100010010100000011001001111111111100121211121111221212211211111221221222122112122122212212122222111122121211111111111111111111", "positions_angstrom": [[3.012, 10.448, 13.028], [7.328, 2.685, 10.896], [5.775, 4.204, 5.317], [0.482, 7.724, 5.96], [7.397, 4.171, 7.327], [3.091, 3.923, 9.738], [3.447, 0.461, 11.568], [6.57, 10.39, 11.225], [6.288, 3.6, 11.708], [7.151, 4.893, 5.88], [1.87, 5.605, 8.195], [2.647, 4.184, 8.206], [4.549, 8.046, 6.218], [10.038, 4.964, 7.192], [6.817, 2.602, 9.378], [5.744, 6.016, 10.856], [5.793, 7.077, 9.653], [0.224, 9.252, 5.416], [7.303, 7.725, 9.611], [6.677, 8.81, 7.331], [0.996, 10.336, 14.649], [1.114, 0.074, 5.868], [10.056, 5.0, 5.56], [2.691, 8.866, 8.121], [0.391, 0.531, 7.236], [0.638, 6.384, 12.295], [2.288, 3.327, 10.996], [0.072, 7.45, 7.536], [1.223, 1.496, 5.087], [10.36, 6.073, 9.762], [10.353, 1.42, 12.177], [8.544, 4.627, 5.056], [2.999, 8.634, 9.679], [0.797, 4.043, 5.08], [3.038, 1.994, 11.448], [3.434, 2.932, 5.371], [6.853, 10.19, 9.63], [5.918, 7.465, 6.849], [4.088, 4.281, 7.47], [10.306, 6.548, 5.078], [0.077, 4.392, 13.964], [8.363, 1.619, 7.422], [0.286, 5.98, 8.216], [0.83, 3.08, 10.38], [2.669, 10.062, 5.922], [6.131, 5.125, 12.16], [9.507, 0.617, 8.044], [7.537, 9.067, 8.676], [5.611, 6.534, 8.141], [2.092, 7.518, 5.908], [8.942, 9.605, 8.149], [4.738, 3.371, 6.274], [8.845, 3.219, 10.922], [9.8, 1.142, 9.542], [7.131, 2.637, 7.811], [1.788, 3.089, 7.334], [7.444, 5.64, 12.967], [5.706, 2.26, 7.044], [6.842, 6.506, 5.912], [2.134, 5.832, 14.483], [2.77, 10.042, 10.425], [10.079, 2.136, 10.787], [1.262, 5.21, 13.248], [4.534, 8.1, 9.938], [2.242, 4.334, 12.271], [5.023, 0.304, 11.414], [7.366, 1.249, 11.634], [1.991, 7.562, 10.376], [2.507, 10.994, 14.494], [0.465, 7.154, 10.845], [1.808, 2.898, 5.696], [3.081, 8.616, 6.556], [6.78, 6.806, 17.988], [1.756, 10.154, 23.845], [6.566, 4.029, 18.57], [5.256, 10.152, 23.841], [5.298, 6.369, 20.154], [0.059, 7.726, 19.622], [8.534, 1.137, 20.177], [3.507, 3.754, 23.407], [1.766, 1.474, 19.873], [3.546, 8.063, 19.805], [0.363, 11.178, 17.246], [8.297, 1.99, 15.355], [3.509, 5.224, 22.016], [7.008, 5.223, 22.025], [6.999, 7.666, 19.802], [1.765, 7.711, 23.79], [3.551, 10.446, 15.562], [0.006, 5.227, 22.029], [7.005, 3.75, 23.412], [1.285, 4.277, 17.125], [5.365, 8.941, 20.052], [8.755, 7.71, 23.797], [5.139, 5.471, 18.253], [1.627, 10.431, 18.708], [8.127, 4.893, 15.952], [9.932, 7.826, 14.891], [1.603, 8.608, 17.149], [1.76, 4.903, 23.837], [7.01, 2.498, 21.826], [8.987, 11.091, 18.238], [3.514, 7.752, 21.831], [-0.002, 2.501, 21.831], [1.57, 6.344, 20.058], [5.259, 6.341, 22.313], [0.004, 10.472, 22.032], [7.009, 7.75, 21.835], [1.78, 8.923, 20.056], [3.505, 10.472, 22.025], [8.754, 4.901, 23.845], [7.502, 3.116, 16.728], [5.608, 10.332, 18.617], [3.507, 9.003, 23.418], [0.099, 9.268, 16.105], [0.006, 9.006, 23.425], [8.756, 6.342, 22.321], [3.683, 6.962, 18.201], [5.257, 2.458, 23.777], [7.006, 9.002, 23.421], [3.505, 2.497, 21.826], [8.808, 6.812, 20.202], [7.008, 10.47, 22.027], [5.258, 7.708, 23.791], [7.622, 8.224, 16.784], [0.004, 3.754, 23.415], [8.885, 2.691, 18.207], [5.257, 1.086, 22.308], [0.008, 7.753, 21.84], [8.754, 10.153, 23.849], [1.754, 1.089, 22.314], [5.254, 4.9, 23.838], [7.096, 2.468, 19.736], [9.938, 8.311, 11.143], [5.8, 3.561, 15.656], [6.859, 1.315, 17.873], [1.754, 2.462, 23.782], [8.754, 1.09, 22.315], [6.427, 5.468, 14.948], [1.759, 6.343, 22.315], [5.839, 9.259, 16.824], [8.752, 2.459, 23.788], [3.626, 9.828, 18.438], [10.192, 9.687, 19.147], [2.291, 2.099, 14.598], [8.688, 9.916, 16.458], [1.801, 3.796, 19.345], [3.764, 4.028, 18.167], [5.029, 5.263, 13.349], [-0.22, 2.067, 14.309], [3.779, 8.248, 16.285], [5.495, 1.297, 20.076], [6.964, 9.216, 12.225], [-0.151, 5.736, 16.142], [6.177, 11.126, 14.614], [4.865, 5.921, 16.178], [9.616, 7.505, 17.621], [3.655, 7.364, 12.767], [7.535, 9.337, 18.774], [3.283, 3.96, 15.78], [8.604, 7.774, 12.924], [7.038, 7.413, 15.054]]}, "run_times": ["melt and quench of 2 cells with the learned potential PET-MAD, 64 runs (162 atoms): 4,202 to 8,250 s each on 4 vCPUs (AMD EPYC).", "r²SCAN relaxation, 127 runs (162 atoms): 141 to 1,299 s each on 16 vCPUs (AMD EPYC, Intel Xeon).", "HSE06 single point, 4 runs (162 atoms): 503 to 770 s each on 16 vCPUs (AMD EPYC, Intel Xeon)."]}